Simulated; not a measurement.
{"formula": "Pb2V2O5(SeO3)2", "space_group": "P-1", "property": "an insulator's quasiparticle gap, as photoemission measures it", "method": {"name": "G₀W₀, starting from the crystal as relaxed in r²SCAN", "program": "dft", "settings": {"start": "PBE"}, "as_run": ["G₀W₀ from PBE, by the DFT code, on the structure that r²SCAN relaxed in the DFT code, with the screening's full dependence on frequency and without spin–orbit coupling or phonons."], "by_quantity": ["band gap, least direct gap: G₀W₀ from PBE"], "in_general": "One step of many-body perturbation theory corrects a starting functional's band edges for screened exchange and correlation. Excitons, phonons and spin–orbit coupling, which usually lower absorption edges, are left out. Started from r²SCAN it averaged 0.1 eV above 24 simple solids' measured gaps, and started from HSE06 0.3, scattering by 0.2. Those tests extrapolated the basis, where this calculation takes the DFT code's correction for it, and their errors needn't hold where compact d or f levels form a band edge. The DFT code calculates the quasiparticle levels. Our own scripts extrapolate them in k-points, apply the DFT code's correction for the incomplete basis, interpolate the corrections onto the crystal's denser bands, and for heavy atoms may estimate spin–orbit coupling from its effect in r²SCAN.", "caveats": ["One step of GW depends on its start. From PBE it usually leaves gaps too narrow, most with shallow filled d levels, or where it more than doubles PBE's gap."]}, "notes": ["G₀W₀ from PBE, by the DFT code, on the structure that r²SCAN relaxed in the DFT code, with the screening's full dependence on frequency and without spin–orbit coupling or phonons."], "caution": "Some of these results are doubtful; see the notes after them.", "values": {"band_gap_by_G₀W₀_from_PBE_in_eV": 4.07, "least_direct_gap_by_G₀W₀_from_PBE_in_eV": 4.11, "excess_of_the_least_direct_gap_over_the_band_gap_by_G₀W₀_from_PBE_in_eV": 0.04}, "structure": {"cell": {"a": 6.864, "b": 7.191, "c": 9.865, "alpha": 96.62, "beta": 93.55, "gamma": 95.54}, "sites": [["Pb", "2i", 0.1308, 0.4494, 0.2516], ["Pb", "2i", 0.1761, 0.1435, 0.8937], ["V", "2i", 0.333, 0.9433, 0.2474], ["V", "2i", 0.3403, 0.8387, 0.5507], ["Se", "2i", 0.3347, 0.661, 0.9525], ["Se", "2i", 0.3407, 0.4032, 0.5993], ["O", "2i", 0.119, 0.75, 0.9224], ["O", "2i", 0.1204, 0.7327, 0.532], ["O", "2i", 0.1345, 0.7827, 0.2253], ["O", "2i", 0.23, 0.3945, 0.7458], ["O", "2i", 0.2575, 0.1216, 0.1764], ["O", "2i", 0.2659, 0.471, 0.0364], ["O", "2i", 0.3328, 0.0226, 0.4328], ["O", "2i", 0.3666, 0.9745, 0.7078], ["O", "2i", 0.4472, 0.7008, 0.3709], ["O", "2i", 0.4512, 0.819, 0.0893], ["O", "2i", 0.4609, 0.6306, 0.6261]], "relaxed_in": "r²SCAN", "starting_structure": "a measured one from the Crystallography Open Database"}, "notes_on_the_results": {"notes": ["Band gap by G₀W₀: 4.07 eV, indirect, from a point near k = (0.34, 0.11, −0.43) to the zone-boundary point k = (0.5, −0.5, 0.5). The least direct gap is 4.11 eV, at a point near k = (0.47, 0.28, −0.53). Other k-points, in another valley or along a flat band, lie so near an edge in energy that whether the gap is direct is too close to tell. Taken at face value, the valence band is 0.05 eV lower at a point near k = (−0.5, 0.33, 0.42) than at a point near k = (0.34, 0.11, −0.43), and the conduction band is 0.01 eV higher at the zone-boundary point k = (0, 0.5, −0.5) than at the zone-boundary point k = (0.5, −0.5, 0.5). Here k is in the reciprocal axes of the conventional cell.", "In PBE, G₀W₀'s two edge states lie 2.44 eV apart. With bare exact exchange in place of PBE's exchange and correlation they would lie 13.9 eV apart, so screening takes back 9.8 eV. The quasiparticles' weights Z are 0.74 at the top and 0.71 at the bottom.", "Convergence: 16 k-points, with the screening and the empty bands cut off at 100 eV, give an unconverged 4.31 eV between the final edge states. Extrapolating the mesh, from 6 and 16 points, changes that by 0.00 eV. The DFT code's own correction for the incomplete basis, taken from two further runs on that finer mesh, one without it and one with it and with the program's own choice of bands and screening cutoff, changes those states' separation by −0.24 eV. An edge lies between the mesh's points, where the correction is interpolated. The numerical error is about ±0.25 eV, mostly from the basis. That error's share from the basis isn't measured for this crystal, but is taken as 40% of the correction, and at least 0.25 eV.", "The compact d levels of V converge very slowly with the basis in GW, so where they form a band edge, the gap rests on the DFT code's correction for that basis, and may be off by a few tenths of an eV. But its accuracy isn't established for V, where the error may be larger. Spin–orbit coupling changes r²SCAN's gap by under 0.02 eV."], "on_the_method": {"caveats": ["The compact d levels of V converge very slowly with the basis in GW, so where they form a band edge, the gap rests on the DFT code's correction for that basis, and may be off by a few tenths of an eV. But its accuracy isn't established for V, where the error may be larger.", "An edge lies between the mesh's points, where the correction is interpolated. The numerical error is about ±0.25 eV, mostly from the basis. That error's share from the basis isn't measured for this crystal, but is taken as 40% of the correction, and at least 0.25 eV."], "uncertainty_of_the_calculation": {"band gap": "0.25 eV"}}}, "run_times": {"this_calculation": ["G₀W₀@PBE quasiparticle energies with their ground state (34 atoms, 6 k-points, 1,242 bands, 100 eV screening cutoff): 4.4 min on 16 vCPUs (AMD EPYC).", "G₀W₀@PBE quasiparticle energies with their ground state (34 atoms, 16 k-points, 1,242 bands, 100 eV screening cutoff): 23 min on 60 vCPUs (AMD EPYC).", "G₀W₀@PBE quasiparticle energies without the basis correction, with their ground state (34 atoms, 16 k-points, 1,242 bands, 100 eV screening cutoff): 4.0 min on 16 vCPUs (Intel Xeon).", "G₀W₀@PBE quasiparticle energies with the basis correction, with their ground state (34 atoms, 16 k-points, 809 bands, 100 eV screening cutoff): 3.7 min on 16 vCPUs (Intel Xeon).", "r²SCAN single point with band energies, 2 runs (34 atoms, 24 k-points): 9 s (bands at 5 k-points) and 18 s (bands at 6 k-points) on 16 vCPUs (AMD EPYC).", "r²SCAN+SOC single point with band energies (34 atoms, 24 k-points, with a search for the band edges over many further k-points): 1.7 min on 16 vCPUs (Intel Xeon).", "Together these used 27 vCPU-hours."]}}